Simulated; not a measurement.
{"formula": "VO2", "space_group": "P-1", "property": "infrared spectrum", "method": {"name": "r²SCAN+U (U = 1 eV on V), from the harmonic vibrations at Γ and the Born charges, with those charges from Berry phases, and with the electronic permittivity in HSE06", "program": "dft", "known_error": "In our tests of r²SCAN on 200 measured infrared and Raman lines of 41 crystals, half of the frequencies were within 1.6% and nine in ten within 7%, soft ones worst, but no intensity was compared with a measurement; none of those tests was on a magnet."}, "notes": ["In our tests HSE06's electronic permittivity was 5% below the measured one in MnO, and 7 to 25% below PBEsol+U's in four oxides.", "By symmetry, the optical modes are 21Ag, seen in Raman spectra alone; and 21Au, seen in infrared spectra alone.", "Only a few kinds of bond are examined in naming a mode's motion, so it may also stretch others.", "The lines are at their harmonic, transverse frequencies. Stability away from Γ wasn't calculated. Intensities are areas, averaged over directions and for a mole of the formula as it's written. A relative one has the largest as 100, and is null where symmetry forbids the line. Only the main shares of the kinetic energy are given.", "The remaining notes are on the crystal's structure and ground state.", "r²SCAN+U can choose the wrong magnetic order, or give one to a crystal that really has none.", "A U can give moments to a compound with one d electron that really has none, as it does the metal SrVO₃, and VO₂, whose ions really pair."], "caution": "Some of these results are doubtful; see the notes after them.", "values": {"infrared_active_lines": 21, "strongest_line_cm-1": 432, "its_intensity_km_per_mol": 687, "total_intensity_km_per_mol": 4807, "highest_polar_longitudinal_frequency_cm-1": 936, "lines": [{"frequency_cm-1": 112, "symmetry": "Ag", "relative_intensity": null, "raman_active": true, "kinetic_energy": "O 88%"}, {"frequency_cm-1": 125, "symmetry": "Au", "relative_intensity": 4, "raman_active": false, "kinetic_energy": "V 85%, O 15%"}, {"frequency_cm-1": 149, "symmetry": "Au", "relative_intensity": 66, "raman_active": false, "kinetic_energy": "V 64%, O 36%"}, {"frequency_cm-1": 174, "symmetry": "Ag", "relative_intensity": null, "raman_active": true, "kinetic_energy": "V 72%, O 28%"}, {"frequency_cm-1": 181, "symmetry": "Au", "relative_intensity": 2, "raman_active": false, "kinetic_energy": "O 66%, V 34%"}, {"frequency_cm-1": 210, "symmetry": "Ag", "relative_intensity": null, "raman_active": true, "kinetic_energy": "O 50%, V 50%"}, {"frequency_cm-1": 214, "symmetry": "Au", "relative_intensity": 11, "raman_active": false, "kinetic_energy": "O 52%, V 48%"}, {"frequency_cm-1": 228, "symmetry": "Ag", "relative_intensity": null, "raman_active": true, "kinetic_energy": "O 83%, V 17%"}, {"frequency_cm-1": 235, "symmetry": "Au", "relative_intensity": 65, "raman_active": false, "kinetic_energy": "O 73%, V 27%"}, {"frequency_cm-1": 263, "symmetry": "Ag", "relative_intensity": null, "raman_active": true, "kinetic_energy": "V 60%, O 40%"}, {"frequency_cm-1": 278, "symmetry": "Ag", "relative_intensity": null, "raman_active": true, "kinetic_energy": "O 62%, V 38%"}, {"frequency_cm-1": 280, "symmetry": "Au", "relative_intensity": 9, "raman_active": false, "kinetic_energy": "V 55%, O 45%"}, {"frequency_cm-1": 294, "symmetry": "Au", "relative_intensity": 18, "raman_active": false, "kinetic_energy": "O 67%, V 33%"}, {"frequency_cm-1": 295, "symmetry": "Ag", "relative_intensity": null, "raman_active": true, "kinetic_energy": "V 79%, O 21%"}, {"frequency_cm-1": 310, "symmetry": "Ag", "relative_intensity": null, "raman_active": true, "kinetic_energy": "O 69%, V 31%"}, {"frequency_cm-1": 318, "symmetry": "Ag", "relative_intensity": null, "raman_active": true, "kinetic_energy": "V 62%, O 38%"}, {"frequency_cm-1": 325, "symmetry": "Au", "relative_intensity": 23, "raman_active": false, "kinetic_energy": "O 60%, V 40%"}, {"frequency_cm-1": 336, "symmetry": "Au", "relative_intensity": 17, "raman_active": false, "kinetic_energy": "O 66%, V 34%"}, {"frequency_cm-1": 363, "symmetry": "Au", "relative_intensity": 8, "raman_active": false, "kinetic_energy": "O 85%, V 15%"}, {"frequency_cm-1": 387, "symmetry": "Ag", "relative_intensity": null, "raman_active": true, "kinetic_energy": "O 87%"}, {"frequency_cm-1": 389, "symmetry": "Au", "relative_intensity": 19, "raman_active": false, "kinetic_energy": "V 51%, O 49%"}, {"frequency_cm-1": 397, "symmetry": "Au", "relative_intensity": 6, "raman_active": false, "kinetic_energy": "O 58%, V 42%"}, {"frequency_cm-1": 407, "symmetry": "Ag", "relative_intensity": null, "raman_active": true, "kinetic_energy": "V 63%, O 37%"}, {"frequency_cm-1": 432, "symmetry": "Au", "relative_intensity": 100, "raman_active": false, "kinetic_energy": "O 82%, V 18%", "motion": "stretches V–O"}, {"frequency_cm-1": 440, "symmetry": "Ag", "relative_intensity": null, "raman_active": true, "kinetic_energy": "O 92%", "motion": "stretches V–O"}, {"frequency_cm-1": 476, "symmetry": "Au", "relative_intensity": 12, "raman_active": false, "kinetic_energy": "O 67%, V 33%"}, {"frequency_cm-1": 481, "symmetry": "Ag", "relative_intensity": null, "raman_active": true, "kinetic_energy": "O 95%"}, {"frequency_cm-1": 501, "symmetry": "Ag", "relative_intensity": null, "raman_active": true, "kinetic_energy": "O 85%", "motion": "stretches V–O"}, {"frequency_cm-1": 521, "symmetry": "Au", "relative_intensity": 46, "raman_active": false, "kinetic_energy": "O 68%, V 32%", "motion": "stretches V–O"}, {"frequency_cm-1": 538, "symmetry": "Ag", "relative_intensity": null, "raman_active": true, "kinetic_energy": "O 91%", "motion": "stretches V–O"}, {"frequency_cm-1": 539, "symmetry": "Au", "relative_intensity": 94, "raman_active": false, "kinetic_energy": "O 81%, V 19%", "motion": "stretches V–O"}, {"frequency_cm-1": 552, "symmetry": "Au", "relative_intensity": 53, "raman_active": false, "kinetic_energy": "O 81%, V 19%", "motion": "stretches V–O"}, {"frequency_cm-1": 564, "symmetry": "Ag", "relative_intensity": null, "raman_active": true, "kinetic_energy": "O 82%, V 18%", "motion": "stretches V–O"}, {"frequency_cm-1": 587, "symmetry": "Ag", "relative_intensity": null, "raman_active": true, "kinetic_energy": "O 90%", "motion": "stretches V–O"}, {"frequency_cm-1": 604, "symmetry": "Au", "relative_intensity": 45, "raman_active": false, "kinetic_energy": "O 76%, V 24%", "motion": "stretches V–O"}, {"frequency_cm-1": 619, "symmetry": "Ag", "relative_intensity": null, "raman_active": true, "kinetic_energy": "O 90%", "motion": "stretches V–O"}, {"frequency_cm-1": 646, "symmetry": "Ag", "relative_intensity": null, "raman_active": true, "kinetic_energy": "O 93%", "motion": "stretches V–O"}, {"frequency_cm-1": 657, "symmetry": "Au", "relative_intensity": 4, "raman_active": false, "kinetic_energy": "O 81%, V 19%", "motion": "stretches V–O"}, {"frequency_cm-1": 697, "symmetry": "Au", "relative_intensity": 84, "raman_active": false, "kinetic_energy": "O 88%", "motion": "stretches V–O"}, {"frequency_cm-1": 761, "symmetry": "Ag", "relative_intensity": null, "raman_active": true, "kinetic_energy": "O 92%", "motion": "stretches V–O"}, {"frequency_cm-1": 781, "symmetry": "Au", "relative_intensity": 15, "raman_active": false, "kinetic_energy": "O 89%", "motion": "stretches V–O"}, {"frequency_cm-1": 855, "symmetry": "Ag", "relative_intensity": null, "raman_active": true, "kinetic_energy": "O 86%", "motion": "stretches V–O"}]}, "structure": {"cell": {"a": 5.208, "b": 5.362, "c": 7.161, "alpha": 81.48, "beta": 69.97, "gamma": 63.04}, "sites": [["V", "1a", 0, 0, 0], ["V", "2i", 0.2098, 0.5049, 0.6192], ["V", "2i", 0.4094, 0.0164, 0.2268], ["O", "2i", 0.0603, 0.7401, 0.8109], ["O", "2i", 0.1911, 0.1804, 0.777], ["O", "2i", 0.2229, 0.2995, 0.3925], ["O", "2i", 0.3792, 0.7168, 0.4096], ["O", "2i", 0.3921, 0.8261, 0.0184]], "relaxed_in": "r²SCAN+U (U = 1 eV on V)", "starting_structure": "a calculated one from the Alexandria database"}, "ground_state": {"method": "r²SCAN+U", "program": "dft", "energy_above_hull_meV_per_atom": 51, "magnetic_order": "ferromagnetic"}, "notes_on_the_results": {"notes": ["The second strongest line, at 539 cm⁻¹, is 94% as strong as the strongest, so a small error could make them change places.", "The Born charges, as means over directions and each element's atoms, are 5.04 for V and −2.52 for O. A line's dipole needn't follow from the mean Born charges, since their principal values run from 3.47 to 8.77 for V and from −5.45 to −0.78 for O.", "The remaining notes are on the crystal's structure and ground state.", "The crystal lies 51 meV per atom above another structure of this formula, one from our own calculations in space group P2_1/c.", "Another structure of this formula, a measured one (COD 3000344) in space group P2_1/c, lies 42 meV per atom below the crystal."]}, "run_times": {"this_property": ["r²SCAN+U finite-difference Γ-point phonons with their ground state (15 atoms, 245 k-points, spin-polarised): 43 min on 16 vCPUs (Intel Xeon).", "r²SCAN+U single point with Berry-phase polarisation, 46 runs (15 atoms, 294 k-points, spin-polarised): 29 s to 2.3 min each on 16 vCPUs, summing to 64 min.", "HSE06 single point (15 atoms, 60 k-points, spin-polarised): 4.4 min on 16 vCPUs (AMD EPYC).", "HSE06 DFPT permittivity and Born charges with their ground state (15 atoms, 60 k-points, further k-points of its own for the field's response, spin-polarised): 5.7 min on 32 vCPUs (AMD EPYC).", "Together these used 33 vCPU-hours."]}}